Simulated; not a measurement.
{"formula": "CaAu2Sb", "space_group": "Pmmm", "property": "Mössbauer parameters", "of": {"nucleus": "121Sb"}, "method": {"name": "r²SCAN", "program": "dft", "known_error": "In our tests its isomer shifts missed 16 measured ones by 0.5 mm/s on average, and its quadrupole couplings missed 83 measured ones of various elements, three of them Sb's, by 10% in the median."}, "notes": ["The parameters are for atoms at rest. Velocities are for the γ ray of 37.13 keV. The coupling is eQVzz, for the ground level's tabulated quadrupole moment Q of −543 mb (Stone, IAEA, INDC(NDS)-0833, 2021).", "The isomer shift is against InSb, from the density at the nucleus by a straight line that is fitted to the measured shifts of 16 sites. In our tests that line put InSb itself at +0.47 mm/s, and not at zero. How well it ranks similar crystals hasn't been tested.", "Spin–orbit coupling is left out, which can move the gradients at and beside Au and Sb. In our tests it moved some heavy elements' by next to nothing, and Bi's in Bi₂Se₃ by over half."], "structure": {"cell": {"a": 3.467, "b": 4.711, "c": 5.707}, "sites": [["Ca", "1a", 0, 0, 0], ["Au", "2t", 0.5, 0.5, 0.2358], ["Sb", "1d", 0.5, 0, 0.5]], "relaxed_in": "r²SCAN", "starting_structure": "a calculated one from the Alexandria database"}, "values": {"sites": {"Sb": {"isomer_shift_mm_per_s": -0.19, "quadrupole_coupling_mm_per_s": 6.92, "Vzz_1e21_V_per_m2": -15.8, "asymmetry": 0.59, "Vzz_axis": "along c"}}}, "ground_state": {"method": "r²SCAN", "program": "dft", "energy_above_hull_meV_per_atom": 95, "magnetic_order": "none"}, "notes_on_the_results": {"notes": ["By Löwdin's projections, Sb's valence shell holds 1.71 s and 3.77 p electrons, of which the p orbital along the axis of Vzz holds 1.35 electrons, and the two across it 1.21 each on average. These counts move charge from anions to cations, so they compare only between sites with like neighbours, and to about 0.03 electron. In our tests an imbalance of under 0.2 electron followed the gradient poorly. In a few test crystals an s electron was worth about −19 mm/s of shift, and a p electron +1."]}, "run_times": {"this_property": ["r²SCAN single point with electric field gradients, 2 runs (4 atoms): 14 s (4,080 k-points) and 33 s (10,472 k-points) on 16 vCPUs (Intel Xeon).", "r²SCAN single point (4 atoms, 2,240 k-points): 39 s on 4 vCPUs (Intel Xeon).", "Together these used 15 vCPU-minutes."]}}